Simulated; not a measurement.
{"formula": "KLiF2", "space_group": "P4/nmm", "property": "effective masses", "method": {"name": "r²SCAN without spin–orbit coupling or phonons, as the bare bands' conductivity masses, averaged over each edge's carriers at 300 K", "program": "The DFT code and BoltzTraP2 26.3.1", "known_error": "In our tests against HSE06 with spin–orbit coupling, r²SCAN's mean masses were 8% off for the electrons of 12 semiconductors and 13% off for the holes of nine, which were mostly too light."}, "notes": ["A carrier's mass is the harmonic mean over directions.", "The distance to the next band is the least at one k-point, among the states within 0.1 eV of the edge.", "Values are capped at 50 mₑ. A heavier mass is only rough, and the interpolation's noise can make it far too light.", "The remaining notes are on the crystal's structure and ground state.", "The gap of a halide in r²SCAN is typically 25 to 35% too narrow, by our tests."], "structure": {"origin_choice": 2, "cell": {"a": 3.763, "c": 7.409}, "sites": [["K", "2c", 0.25, 0.25, 0.3144], ["Li", "2c", 0.25, 0.25, 0.9214], ["F", "2a", 0.75, 0.25, 0], ["F", "2c", 0.25, 0.25, 0.6701]], "relaxed_in": "r²SCAN", "starting_structure": "a calculated one, made by putting other elements into a structure from the Materials Project or the Crystallography Open Database and relaxing it with the learned potential PET-OMat"}, "values": {"electron_mass_mₑ": 0.63, "electron_masses_by_direction_mₑ": {"in the ab plane": 0.59, "along c": 0.71}, "electron_density_of_states_mass_mₑ": 0.62, "effective_density_of_conduction_states_at_300_K_per_cm3": 1.2e+19, "conduction_bottom_at": "Γ", "distance_to_the_next_conduction_band_eV": 1.68, "hole_mass_mₑ": 2.3, "hole_masses_by_direction_mₑ": {"in the ab plane": 1.6, "along c": "over 50"}, "hole_density_of_states_mass_mₑ": 9.5, "effective_density_of_valence_states_at_300_K_per_cm3": 7.4e+20, "valence_top_at": "A", "distance_to_the_next_valence_band_eV": 0.0}, "ground_state": {"method": "r²SCAN", "program": "dft", "energy_above_hull_meV_per_atom": 7, "magnetic_order": "none"}, "notes_on_the_results": {"notes": ["Holes, whose edge lies at A: 1.55 mₑ in the ab plane and over 180 along c, with a harmonic mean of 2.32. Their density-of-states mass, with all bands and valleys, is 9.52 mₑ. Two bands meet at the edge, to within 5 meV."]}, "run_times": {"this_property": ["r²SCAN single point with band energies, 5 runs (8 atoms, 100 k-points): from 4 s (bands at 1 k-point) to 9 s (bands at 209 k-points) on 4 vCPUs, summing to 36 s.", "r²SCAN single point with band energies, 2 runs (8 atoms, 100 k-points, bands at 320 k-points): 4 to 5 s each on 16 vCPUs (AMD EPYC).", "BoltzTraP2, band interpolation and Boltzmann transport (8 atoms, 8 bands, 720 irreducible k-points): 32 s on 4 vCPUs (Intel Xeon).", "Together these used 6.9 vCPU-minutes."]}}